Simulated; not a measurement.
{"material": "P2₁3 RhSi(110) on Pm-3m CoAl(110)", "family": "joints between two conductors", "design": {"substrate": "CoAl", "film": "RhSi", "fit": 1}, "method": "One abrupt interface between two stoichiometric slabs in vacuum, at 0 K, with the film strained to the substrate. Indices are on the axes of each space group's standard setting. Each crystal was relaxed beforehand in r²SCAN+rVV10 in VASP. The learned potential PET-MAD ranked its faces and endings, and with D3 chose the arrangement, and but for magnetic metals and some other magnets set the film's thinning and inner displacements and each slab's far face, which DFT holds as they are. r²SCAN+rVV10 in our DFT code (PAW, 480 eV, dipole correction) relaxed up to 6 Å on each side of the interface, and the same atoms of each slab alone, for up to three pairs of endings. The values are those of the pair with the highest work of separation less the cost of its two cuts, which is the potential's less what the bare slabs gain in DFT.", "check_against_measurements": {"summary": "The works were compared with published values for 30 pairs. The 6 pairs of solid elements, whose values rest on estimated surface energies, were 0.27 J/m² off (root mean square), but the 24 of a metal on a carbide, nitride or boride, mostly measured as liquid drops and then raised by 28% (the median by which the solid metals' calculated surface energies exceed their liquids' measured surface tensions), were 1.3 J/m² too high on average, and their differences hardly beat predicting none (1.15 against 1.26 J/m²). The work functions of 41 faces, nearly all of elements, were 0.31 eV off, and 0.11 eV too low on average. Works between other compounds, and the distance, are unchecked. About a fifth of the library was added after this comparison: most of its magnets, ordered alloys and semimetals, every crystal of over 24 atoms, and those with Pr, Nd or a noble gas.", "properties": {"work of separation": {"bar": "missed, with an error in a change of 1.18 J/m², against a bar of 0.45 and 1.44 for predicting no change", "least_change_taken_as_resolved": "1.45 J/m²"}, "contact potential": {"bar": "missed, with an error in a change of 0.41 eV, against a bar of 0.30 and 0.82 for predicting no change", "least_change_taken_as_resolved": "0.45 eV"}}}, "warnings": ["Nothing tests how far the two crystals would react in time, or whether this interface could be grown. Other faces, endings or oxygen contents can give very different values."], "caution": "Some of these results are doubtful; see the notes after them.", "substrate": {"formula": "CoAl", "space_group": "Pm-3m", "lattice_lengths_A": [2.817, 2.817, 2.817], "face": "(110)", "cells_in_the_ending": 1, "outer_planes_before_relaxing": "CoAl, CoAl at 2.0 Å", "on_the_relaxed_bare_face": "each element's outermost atom lies at a depth of 0.0 Å for Al and 0.2 Å for Co", "bare_work_function_eV": 4.99}, "film": {"formula": "RhSi", "space_group": "P2_13", "lattice_lengths_A": [4.678, 4.678, 4.678], "face": "(110)", "cells_in_the_ending": 1, "outer_planes_before_relaxing": "Si, RhSi at 0.6 Å, Rh at 1.2 Å, Rh at 1.6 Å", "on_the_relaxed_bare_face": "each element's outermost atom lies at a depth of 0.0 Å for Si and 0.6 Å for Rh", "note": "The lattice lengths are the unstrained crystal's, and the bare levels the strained film's.", "bare_work_function_eV": 5.17}, "fit": "1 cell of RhSi(110) on 3 of CoAl(110), with [001] along [1-11], in 33.7 Å² and 68 atoms; the film is strained by +4.3% and +4.3% in the plane and −1.8% along its normal", "values": {"work_of_separation_J_per_m2": 3.69, "shortest_distance_across_A": 2.13, "contact_potential_eV": 0.18}, "standard_errors": {}, "definitions": {"work_of_separation_J_per_m2": "The energy to part the interface into two relaxed slabs, with the film still strained.", "shortest_distance_across_A": "The shortest distance between an atom of the substrate and one of the film.", "contact_potential_eV": "The film's work function less the substrate's, on the bare faces that join."}, "search": ["the learned potential PET-MAD, with D3's dispersion, relaxed 32 placings, and has a work of separation of 3.94 J/m² for this one", "CoAl ends, before relaxing and in one cell of its face, in CoAl, CoAl at 2.0 Å", "RhSi ends, before relaxing and in one cell of its face, in Si, RhSi at 0.6 Å, Rh at 1.2 Å, Rh at 1.6 Å", "RhSi is chiral, and the search may have laid it in either hand"], "other_endings": [], "bonding": "shortest distance across 2.13 Å (Si–Co, the film's atom first); contacts within 1.17 times their covalent radii and 0.7 Å of both atoms' shortest: Si–Co 11.9 per nm² at 2.13–2.43 Å, Si–Al 5.9 per nm² at 2.46–2.60 Å, Rh–Al 14.9 per nm² at 2.49–3.02 Å, Rh–Co 5.9 per nm² at 2.89–2.92 Å", "structure": {"cell_A": [[2.817, 3.983, 0.0], [-5.633, 3.983, 0.0], [0.0, 0.0, 38.4]], "symbols": "Co Al Co Al Co Al Co Al Co Al Co Al Co Al Co Al Co Al Co Al Co Al Co Al Co Al Co Al Co Al Co Al Co Al Co Al Si Rh Si Rh Rh Rh Si Si Si Rh Si Rh Rh Rh Si Si Si Rh Si Rh Rh Rh Si Si Si Rh Si Rh Rh Rh Si Si", "substrate_atoms": 36, "positions_from_the_learned_potential_A": [[-2.82, 5.98, 7.51], [-1.41, 3.99, 7.35], [-2.82, 3.98, 9.44], [-1.41, 5.97, 9.4], [-2.82, 5.97, 11.4], [-1.41, 3.98, 11.39], [-2.81, 3.98, 13.38], [-1.41, 5.97, 13.38], [-2.78, 5.99, 15.38], [-1.42, 3.98, 15.38], [-2.76, 4.01, 17.41], [-1.44, 6.1, 17.54], [0.0, 1.99, 7.51], [-4.22, 3.99, 7.35], [-2.82, 7.97, 9.44], [-4.22, 5.97, 9.4], [0.0, 1.99, 11.4], [-4.23, 3.98, 11.39], [-5.63, 3.98, 13.37], [-4.22, 5.98, 13.38], [-0.01, 1.99, 15.32], [-4.18, 3.99, 15.35], [-0.05, 0.06, 17.18], [-4.2, 5.89, 17.31], [-2.82, 1.99, 7.51], [1.41, 3.99, 7.35], [0.0, 3.98, 9.44], [-1.41, 1.99, 9.4], [-2.82, 1.99, 11.4], [1.41, 3.98, 11.39], [-0.01, 3.98, 13.37], [-1.42, 1.99, 13.38], [-0.02, 5.96, 15.39], [1.39, 3.98, 15.31], [-0.01, 3.91, 17.33], [-1.5, 1.98, 17.38], [-3.78, 4.56, 31.05], [-1.82, 6.19, 30.5], [-2.14, 2.09, 30.36], [-0.28, 3.72, 29.79], [-0.16, 0.82, 29.73], [-3.03, 4.02, 28.91], [1.74, 2.52, 29.25], [-1.13, 5.45, 28.4], [-1.03, 2.43, 27.97], [1.23, 4.06, 27.36], [-4.84, 4.15, 27.38], [-3.0, 5.55, 26.55], [-3.03, 2.58, 26.52], [-0.2, 2.08, 25.78], [-0.98, 4.38, 25.76], [1.8, 3.36, 25.17], [-3.88, 4.39, 24.73], [-1.61, 6.07, 24.12], [-2.01, 2.11, 24.14], [-0.2, 3.58, 23.41], [-0.21, 0.62, 23.37], [-3.04, 4.1, 22.5], [-3.76, 6.38, 22.54], [-1.04, 5.4, 21.88], [-1.11, 2.45, 21.55], [1.11, 4.13, 21.08], [-4.75, 4.05, 20.73], [-2.92, 5.67, 20.06], [-2.98, 2.59, 19.98], [-0.09, 1.96, 19.44], [-1.18, 4.2, 19.27], [1.66, 3.71, 18.97]], "relaxed_positions_A": [[-2.82, 5.98, 7.51], [-1.41, 3.99, 7.35], [-2.82, 3.98, 9.44], [-1.41, 5.97, 9.4], [-2.82, 5.97, 11.4], [-1.41, 3.98, 11.39], [-2.81, 3.99, 13.4], [-1.4, 5.98, 13.39], [-2.78, 6.0, 15.4], [-1.42, 3.98, 15.41], [-2.74, 4.04, 17.44], [-1.44, 6.12, 17.57], [0.0, 1.99, 7.51], [-4.22, 3.99, 7.35], [-2.82, 7.97, 9.44], [-4.22, 5.97, 9.4], [0.0, 1.99, 11.4], [-4.23, 3.98, 11.39], [-5.63, 3.98, 13.38], [-4.22, 5.98, 13.39], [-0.01, 2.0, 15.34], [-4.18, 4.0, 15.38], [-0.05, 0.08, 17.21], [-4.21, 5.92, 17.32], [-2.82, 1.99, 7.51], [1.41, 3.99, 7.35], [0.0, 3.98, 9.44], [-1.41, 1.99, 9.4], [-2.82, 1.99, 11.4], [1.41, 3.98, 11.39], [-0.01, 3.99, 13.38], [-1.42, 1.99, 13.39], [-0.02, 5.97, 15.42], [1.38, 3.99, 15.33], [-0.01, 3.95, 17.37], [-1.5, 2.0, 17.43], [-3.79, 4.51, 31.06], [-1.84, 6.14, 30.51], [-2.15, 2.04, 30.37], [-0.29, 3.67, 29.8], [-0.17, 0.76, 29.74], [-3.04, 3.97, 28.92], [1.72, 2.46, 29.26], [-1.14, 5.39, 28.4], [-1.04, 2.38, 27.97], [1.22, 4.01, 27.36], [-4.85, 4.1, 27.39], [-3.01, 5.49, 26.56], [-3.04, 2.53, 26.52], [-0.21, 2.03, 25.78], [-0.99, 4.32, 25.76], [1.79, 3.31, 25.17], [-3.89, 4.34, 24.74], [-1.62, 6.02, 24.13], [-2.02, 2.05, 24.14], [-0.17, 3.55, 23.48], [-0.18, 0.58, 23.33], [-3.0, 3.99, 22.52], [-3.76, 6.34, 22.53], [-1.04, 5.38, 21.89], [-1.11, 2.45, 21.57], [1.02, 4.13, 21.1], [-4.75, 4.03, 20.81], [-2.92, 5.7, 20.16], [-2.98, 2.58, 19.95], [-0.06, 1.95, 19.46], [-1.2, 4.21, 19.31], [1.71, 3.68, 19.02]], "largest_force_eV_per_A": 0.04}, "notes_on_the_results": {"warnings": ["In the joined cell, through much of the slab of RhSi, some distances between neighbours have changed by about 0.3 Å beyond any strain, so it may no longer have the structure that is named."]}, "run_times": ["structure search with the learned potential PET-MAD and D3 (68 atoms): 157 s on 16 vCPUs (AMD EPYC).", "r²SCAN+rVV10 relaxation of a slab in our DFT code, 3 runs (32 to 68 atoms): 21 to 92 s each on 16 vCPUs (AMD EPYC, Intel Xeon).", "r²SCAN+rVV10 single point of a slab in our DFT code, 3 runs (32 to 68 atoms): 26 to 227 s each on 16 vCPUs (AMD EPYC)."]}